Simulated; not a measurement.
{"formula": "BaAg2PdF6", "space_group": "C2/m", "property": "self-trapping of a carrier as a small polaron", "of": {"carrier": "hole"}, "method": {"name": "r²SCAN supercell at one k-point, searched from several distortions in PBEsol, with the carrier's self-interaction avoided by taking its energy from an orbital of the distorted, neutral cell and its forces from a run with a twentieth of it, and corrected for the cell's size", "program": "VASP 6.6.1, with our DFT code for the permittivities, and pydefect 0.10.1 for the correction", "known_error": "In 34 cases in oxides and halides, of which only three were free holes, it agreed with measurement on whether a carrier traps itself."}, "notes": ["The remaining notes are on the crystal's structure and ground state.", "r²SCAN puts Cu's and Ag's filled d levels too high, so such a compound's gap is typically 1 to 2 eV too narrow, and can close."], "values": {"trapping_energy_eV": null}, "structure": {"cell": {"a": 9.145, "b": 5.772, "c": 6.689, "beta": 114.13}, "sites": [["Ag", "4i", 0.213, 0, 0.6998], ["Ba", "2a", 0, 0, 0], ["Pd", "2d", 0, 0.5, 0.5], ["F", "4e", 0.25, 0.25, 0], ["F", "8j", 0.0815, 0.2552, 0.3659]], "relaxed_in": "r²SCAN", "starting_structure": "a calculated one from the Alexandria database"}, "ground_state": {"method": "r²SCAN", "program": "our DFT code", "energy_above_hull_meV_per_atom": 66, "magnetic_order": "none"}, "notes_on_the_results": {"notes": ["The supercell has 60 atoms, and its images lie 9.9 Å apart. In that cell, at one mean-value k-point, away from Γ, VASP relaxed six starting distortions with PBEsol, and then with r²SCAN the three lowest that stayed localised. In r²SCAN, at that k-point, the undistorted cell's highest filled orbital is 72% on Ag and 27% on F, counting only what lies within spheres about the atoms. The hole's level is the energy of the highest filled orbital of the distorted, neutral cell.", "Self-trapping energy: not settled, since from one starting structure its level reached the other band edge, which a semilocal gap puts too near, and the method can't follow it there. Another starting structure left the hole on a single Ag (one with 6 F neighbours), where it gains 0.83 eV over a free one at the valence-band top, so by this method the trapping energy is at least that.", "In that state its level lies 1.90 eV above the valence-band top. These numbers, and the structure below, are only for information and may be wrong.", "69% of its orbital is on one Ag, with 17% in all on two F nearby. The Ag's 6 bonds to F, of 2.38 to 2.53 Å, change by between −0.24 and +0.04 Å.", "These energies already include pydefect's correction for the cell's small size, mostly for the ions' polarisation beyond it. It lowers the hole's energy by 0.39 eV and deepens its level by 0.80 eV, but those parts depend on the supercell. The correction uses a high-frequency permittivity of 2.7 to 3.1 by axis, and a static permittivity of 6.7 to 9.4 by axis."]}, "run_times": {"this_property": ["Our DFT code, r²SCAN single point (10 atoms, 60 k-points): 12 s on 4 vCPUs (Intel Xeon).", "Our DFT code, r²SCAN DFPT Γ-point phonons, permittivity and Born charges with their ground state (10 atoms, 96 k-points, further k-points of its own for the field's response): 77 s on 16 vCPUs (Intel Xeon).", "pydefect, finite-size charge corrections, 9 runs: 2 to 4 s each on 4 vCPUs (AMD EPYC), summing to 24 s."]}}